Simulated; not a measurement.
{"formula": "LiH2As3O9", "space_group": "P2_1/c", "property": "a calculation that gave no result", "of": {"calculation": "Bader's analysis"}, "method": {"name": "Bader's analysis, for the crystal as relaxed in r²SCAN", "program": "dft"}, "notes": ["The remaining notes are on the crystal's structure and ground state.", "The gap in r²SCAN is typically 20 to 30% too narrow, by our tests."], "structure": {"cell": {"a": 9.69, "b": 8.612, "c": 10.15, "beta": 119.66}, "sites": [["Li", "4e", 0.122, 0.1058, 0.0045], ["H", "4e", 0.164, 0.2369, 0.786], ["H", "4e", 0.2432, 0.5794, 0.0368], ["As", "4e", 0.0963, 0.7408, 0.3611], ["As", "4e", 0.42, 0.6216, 0.4072], ["As", "4e", 0.4302, 0.1808, 0.7522], ["O", "4e", 0.0704, 0.6164, 0.4687], ["O", "4e", 0.0743, 0.2194, 0.8064], ["O", "4e", 0.1525, 0.5758, 0.9337], ["O", "4e", 0.2137, 0.6733, 0.2901], ["O", "4e", 0.2631, 0.2241, 0.1907], ["O", "4e", 0.375, 0.0602, 0.9708], ["O", "4e", 0.4065, 0.5194, 0.239], ["O", "4e", 0.4234, 0.7279, 0.5674], ["O", "4e", 0.4816, 0.7007, 0.8568]], "relaxed_in": "r²SCAN", "starting_structure": "a measured one from the Crystallography Open Database"}, "ground_state": {"method": "r²SCAN", "program": "dft", "energy_above_hull_meV_per_atom": 3, "magnetic_order": "none"}, "notes_on_the_results": {"notes": ["The DFT code has no result, since this run didn't finish."]}, "run_times": {"this_calculation": ["r²SCAN single point with Bader charges, stopped by an error, 3 runs (60 atoms, 60 k-points): 3.5 to 6.0 min each on 16 vCPUs (AMD EPYC), summing to 13 min."]}}